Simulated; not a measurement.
{"step": "BF3* → BF2* + F*", "face": "Pt(111)", "about": "Part of a network of reactions for the thermal atomic layer deposition of Pt on itself. The slab was cut from the crystal at rev-vdW-DF2's lattice (a = 3.954 Å), and is 6.8 Å thick, with its lowest 50% of atoms held. In rev-vdW-DF2's tests of this slab with Cl, CO and an adatom, a finer k-mesh than the energies' moved an energy of adsorption by up to 0.02 eV (1.5%), a wider cell (where the site was the same) by 0.03 eV (1.7%), and more held layers by 0.04 eV (2.7%), where the percentages are of those energies' mean size.", "method": "Plane-wave PAW DFT in our DFT code. rev-vdW-DF2 made the structures and vibrations, from starts that learned potentials proposed, and r²SCAN+rVV10, optB88-vdW and RPBE are single points on those structures. optB88-vdW is close kin to rev-vdW-DF2, so their agreement shows little, and RPBE has no dispersion, so it binds large fragments too weakly. A star marks what is adsorbed. Each fragment is alone in its cell on a clean face, where a film that grows is crowded and rough. Energies are electronic, with no zero-point energy unless they say so. The slab is Pt76, with its lowest 38 atoms held, in a cell of 1.29 nm² by 22.5 Å, with a dipole correction. Its k-mesh is 2×2 shifted for structures and 3×3 shifted for energies, which are extrapolated from a Gaussian smearing of 0.2 eV. Each energy had a search for lower electronic states. rev-vdW-DF2's also tested for a magnet, and the other methods have spin only where it found one. Wavenumbers are with the slab held still, so by the reduced mass the stretch of a bond to one of its atoms is too low, by up to about half where that atom is much the lighter. Reactants and products are each at their lowest found, and apart, from runs that aren't among those timed here. Free molecules and solids were relaxed in rev-vdW-DF2 too, in cells and meshes of their own, and each method has one cutoff for them and the slab. Atoms count as bonded within 1.22 times the sum of their covalent radii plus 0.1 Å, and hollows of different stacking aren't told apart.", "search": "The learned potential PET-MAD began 18 scans and 40 guesses with the bonds half made, and refined the lowest, which it also tried at 24 other places. Another learned potential climbed from 32 copies of the lowest tops. DFT tried 3 of the lowest paths, and a lower one may exist. Moves between sites and conformers are taken to be faster than the step. One calculator jumped between all these structures, which is the likely cause of any warning on its trajectory's energy.", "known_errors": ["Against 15 barriers of small molecules on Ru, Rh, Ir and NiAl, derived from measurements (three are those of functionals that match molecular beams, one of them RPBE), the mean absolute error was 0.41 eV (46% of the mean size) in rev-vdW-DF2, 0.50 (55%) in r²SCAN+rVV10, 0.35 (39%) in optB88-vdW and 0.16 (18%) in RPBE. On average rev-vdW-DF2 put the 7 from the gas 0.56 eV (77%) too low, the 5 splittings on the surface 0.29 eV (31%) too low and the 3 recombinations 0.28 eV (22%) too high. In rev-vdW-DF2, 29 differences between them of over 0.2 eV (0.87 on average) were 58% off, and 86% had the right sign. So rev-vdW-DF2 missed our pass mark (0.2 eV and 25%, with differences under 50% off and 85% right in sign). RPBE met it. Trends between faces are barely tested. No measured case had a halogen, a precursor or a large ligand, or was on Mo or a silicide.", "A random 162 steps were searched again on PET-MAD alone, about three times as hard and from another seed. In rev-vdW-DF2 its top was over 0.1 eV lower (about 14% of a typical barrier) in 24, and that much higher in 11. Only 10 of the lower ones were converged saddles that lead to the products, and those were at most 0.5 eV lower.", "As a test of the program alone, VASP made r²SCAN+rVV10 single points on the same structures for 1099 steps of smaller fragments without spin. Its barriers differed from our DFT code's by a mean 0.004 eV (0.6% of their mean size), and by at most 0.03."], "outcome": "The top is a saddle that was converged on DFT's forces, with a negative curvature along its mode. DFT relaxations from its two sides gave the structures before and after it. Those could stop at 0.05 eV/Å, so either may be a shelf and no true minimum.", "top_above_the_reactants_eV": {"rev-vdW-DF2": 1.4, "r²SCAN+rVV10": 1.28, "optB88-vdW": 1.44, "RPBE": 1.69, "range": "0.41 eV, 28% of their mean size (0.16 eV without RPBE)"}, "top_above_the_free_molecule_eV": {"rev-vdW-DF2": 1.19, "r²SCAN+rVV10": 0.95, "optB88-vdW": 1.17, "RPBE": 1.8, "range": "0.85 eV, 67% of their mean size (0.24 eV without RPBE)", "signs": "agree"}, "reaction_energy_eV": {"rev-vdW-DF2": 1.27, "r²SCAN+rVV10": 1.15, "optB88-vdW": 1.3, "RPBE": 1.49, "range": "0.34 eV, 26% of their mean size (0.15 eV without RPBE)", "signs": "agree"}, "rates": {"about": "By transition-state theory, at kT/h over the highest in free energy of the top and the two sides, with no tunnelling, diffusion or count of equivalent paths. Where two fragments meet, a constant is per site, and is to be multiplied by both coverages. The adsorbate's atoms vibrate harmonically on a rigid slab, with imaginary modes and those under 50 cm⁻¹ raised to that, which understates the entropy of what is loosely bound.", "°C": [200, 300, 400], "forward": {"rev-vdW-DF2_zero_point_change_to_the_top_eV": -0.07, "rev-vdW-DF2_prefactor_over_the_top_at_300_°C_per_s": "1.8e+11", "log10_rate_constant_per_s": {"rev-vdW-DF2": [-2.9, -0.4, 1.3], "r²SCAN+rVV10": [-1.7, 0.6, 2.2], "optB88-vdW": [-3.4, -0.8, 1.0], "RPBE": [-6.0, -3.0, -0.8], "range": [4.3, 3.6, 3.0], "range_without_RPBE": [1.7, 1.4, 1.2]}}, "backward": {"rev-vdW-DF2_zero_point_change_to_the_top_eV": -0.02, "rev-vdW-DF2_prefactor_over_the_top_at_300_°C_per_s": "9.8e+11", "log10_rate_constant_per_s": {"rev-vdW-DF2": [10.9, 11.1, 11.2], "r²SCAN+rVV10": [10.9, 11.1, 11.3], "optB88-vdW": [10.7, 11.0, 11.1], "RPBE": [10.1, 10.5, 10.7], "range": [0.8, 0.6, 0.6], "range_without_RPBE": [0.2, 0.1, 0.2]}}, "from_the_gas": {"about": "Of an ideal gas that is trapped at every collision, and then either leaves or takes this step, on 15 sites a nm².", "collisions_per_site_and_s_at_10_Pa": [9800.0, 8900.0, 8200.0], "log10_chance_per_collision": {"rev-vdW-DF2": [-15.8, -13.4, -11.7], "r²SCAN+rVV10": [-13.2, -11.3, -9.9], "optB88-vdW": [-15.5, -13.2, -11.5], "RPBE": [-22.2, -18.7, -16.3], "range": [9.0, 7.4, 6.4], "range_without_RPBE": [2.6, 2.1, 1.8]}}}, "in_rev-vdW-DF2": {"apart": {"BF3*": "no bond to the slab", "F*": "F to 1 Pt", "BF2*": "B to 1 Pt"}, "along_the_path": {"before": {"eV_against_the_top_on_the_structures_mesh": -1.41, "parting_F1–B2_Å": 1.32, "bonded": "no bond to the slab"}, "top": {"eV_against_the_top_on_the_structures_mesh": 0.0, "parting_F1–B2_Å": 4.06, "bonded": "F to 1 Pt; B to 2 Pt"}, "after": {"eV_against_the_top_on_the_structures_mesh": 0.0, "parting_F1–B2_Å": 4.25, "bonded": "F to 1 Pt; B to 2 Pt"}}, "at_the_top": {"bonds_to_the_slab_Å": {"F1–Pt(s)": [1.97], "B2–Pt(s)": [2.12, 2.43]}, "own_bonds_Å": {"B2–F3": 1.34, "B2–F4": 1.34}, "bader_charge_e": -0.4, "bader_charges_e": {"F1": -0.54, "B2": 1.79, "F3": -0.82, "F4": -0.82}, "work_function_eV": {"clean": 5.95, "with_it": 6.48}, "d_band_centre_of_the_bonded_atoms_when_clean_eV": -2.18, "largest_move_of_a_slab_atom_Å": 0.14, "wavenumbers_cm-1": "59i 62 87 90 93 223 231 302 480 542 1041 1233", "structure_Å": "F1 0.00 0.00 2.04; B2 3.74 -1.57 1.92; F3 4.29 -0.57 2.63; F4 3.38 -2.66 2.63; Pt(s) 0.12 0.00 0.07; Pt(s) 5.22 -2.20 0.10; Pt(s) 2.71 -1.11 0.13"}}, "notes": ["In RPBE the reactant lies above the free molecule at this structure, so that method's rates here mean little.", "No barrier was sought between the gas and its adsorbed state."], "run_times": ["a search for a fragment's poses with the learned potential PET-MAD (80 atoms): 392 s on 16 vCPUs (Intel Xeon).", "a search for a step's saddles with the learned potential PET-MAD (80 atoms): 1,549 s on 16 vCPUs (AMD EPYC).", "rev-vdW-DF2 search for a saddle and its ends in our DFT code, with the learned potential PET-MAD choosing the steps, 2 runs (80 atoms): 1,165 to 1,368 s each on 16 vCPUs (AMD EPYC, Intel Xeon).", "rev-vdW-DF2 relaxation of a slab in our DFT code (76 atoms): 85 s on 16 vCPUs (Intel Xeon).", "rev-vdW-DF2 single point on a slab in our DFT code, with a search for lower electronic states, 3 runs (76 to 80 atoms): 46 to 639 s each on 16 vCPUs (AMD EPYC, Intel Xeon).", "r²SCAN+rVV10 single point on a slab in our DFT code, with a search for lower electronic states, 2 runs (76 to 80 atoms): 208 to 325 s each on 16 vCPUs (AMD EPYC).", "optB88-vdW single point on a slab in our DFT code, with a search for lower electronic states, 2 runs (76 to 80 atoms): 71 to 264 s each on 16 vCPUs (AMD EPYC, Intel Xeon).", "RPBE single point on a slab in our DFT code, with a search for lower electronic states, 2 runs (76 to 80 atoms): 60 to 78 s each on 16 vCPUs (AMD EPYC).", "searches for saddles and their ends with a learned potential, and not DFT (80 atoms): 20 s on one shared H100.", "rev-vdW-DF2 force constants of an adsorbate by finite differences in our DFT code (80 atoms): 492 s on 16 vCPUs (AMD EPYC)."]}